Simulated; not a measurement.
{"formula": "KIn(TeO3)2", "space_group": "Pnma", "property": "relaxed structure and ground state", "method": {"name": "RPBE", "program": "dft", "in_general": "The crystal is relaxed with density functional theory in a plane-wave PAW code, using RPBE, a GGA functional, with spin. DFT starts from a learned potential's guess (PET-MAD or PET-OMat) where that lies near the starting structure, and from the starting structure too where the guess goes far. A few collinear magnetic orders are tried wherever a moment survives, and the relaxation keeps the starting symmetry unless such an order lowers it. All this is at 0 K, for perfectly ordered crystals, without zero-point energy, spin–orbit coupling, a Hubbard U or long-range dispersion forces."}, "values": {"volume_Å3_per_atom": 18.9, "density_g_per_cm3": 4.44, "formation_energy_eV_per_atom": -1.201, "band_gap_eV": 2.88, "least_direct_gap_eV": 2.88, "magnetic_order": "none"}, "structure": {"cell": {"a": 14.056, "b": 5.961, "c": 9.021}, "sites": [["K", "4c", 0.1169, 0.25, -0.0106], ["In", "4c", 0.3945, 0.25, 0.8037], ["Te", "4c", 0.202, 0.25, 0.5156], ["Te", "4c", 0.4374, 0.25, 0.205], ["O", "4c", 0.3316, 0.25, 0.5776], ["O", "4c", 0.481, 0.25, 0.0072], ["O", "8d", -0.0074, 0.5088, 0.7886], ["O", "8d", 0.2119, 0.0032, 0.3828]], "relaxed_in": "RPBE", "starting_structure": "a measured one from the Crystallography Open Database", "before_relaxation": {"space_group": "Pnma", "cell": {"a": 13.304, "b": 5.834, "c": 8.251}, "sites": [["K", "4c", 0.1306, 0.25, 0.005], ["In", "4c", 0.4074, 0.25, 0.7878], ["Te", "4c", 0.1974, 0.25, 0.5109], ["Te", "4c", 0.4248, 0.25, 0.214], ["O", "4c", 0.3361, 0.25, 0.5518], ["O", "4c", 0.4877, 0.25, 0.0118], ["O", "8d", 0.006, 0.5072, 0.8063], ["O", "8d", 0.2014, 0.0056, 0.3662]]}}, "measured": ["Measured at 298 K: a = 13.304 Å, b = 5.834 Å and c = 8.251 Å (Bae et al., Inorganic Chemistry, 2014; COD 4341255). The relaxed volume is 18.0% larger. In the measured cell, the relaxed fractional coordinates put every atom within 0.24 Å of its measured place. One Te atom's 3 nearest O in the measured crystal lie at a mean of 1.87 Å, and in the relaxed one the same atoms lie at a mean of 1.90 Å. Either the calculation or the measurement may be at fault, since published coordinates are often much less sure than the cell."], "notes_on_the_results": {"notes": ["Relaxed KIn(TeO₃)₂: space group Pnma, 40 atoms in the primitive cell, 18.90 Å³ per atom, 4.44 g/cm³", "Neighbours: K has 8 O at 2.91 to 3.17 Å. In has 6 O at 2.20 to 2.24 Å [InO₆ octahedron, angles 84 to 96°]. Te1 and Te2 have 3 O at 1.89 to 1.91 Å [TeO₃ trigonal pyramid]. O1 and O3 have 1 Te at 1.90 to 1.91 Å, 1 In at 2.22 to 2.23 Å (Te–O–In 130 to 134°) and 2 K at 2.91 to 3.17 Å. O2 has 1 Te at 1.89 Å and 1 In at 2.20 Å (Te–O–In 128°). O4 has 1 Te at 1.90 Å, 1 In at 2.24 Å (Te–O–In 132°) and 1 K at 3.00 Å.", "Formation energy: −1.201 eV per atom, from bcc K (space group Im-3m), tetragonal In (space group I4/mmm), trigonal Te (space group P3_121) and O₂ molecules.", "Magnetism: no moments survive from a start with parallel spins.", "Band gap (RPBE): 2.88 eV, direct, at Γ."]}, "run_times": {"this_calculation": ["The learned potential PET-MAD, first guess at the structure, which DFT may not use (40 atoms): 16 s on 4 vCPUs (AMD EPYC).", "RPBE single point (40 atoms, 18 k-points, spin-polarised): 49 s on 4 vCPUs (AMD EPYC).", "RPBE single point (40 atoms, 48 k-points): 24 s on 16 vCPUs (AMD EPYC).", "RPBE relaxation, 2 runs (40 atoms): 7 s (12 k-points, 2 steps) and 13 s (18 k-points, 8 steps) on 16 vCPUs (AMD EPYC).", "RPBE single point with band energies (40 atoms, 12 k-points, bands at 80 k-points): 20 s on 16 vCPUs (AMD EPYC).", "RPBE single point with band energies (40 atoms, 12 k-points, bands at 8 k-points): 21 s on 4 vCPUs (AMD EPYC).", "Together these used 23 vCPU-minutes."]}}